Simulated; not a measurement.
{"formula": "HfGa", "space_group": "Cmcm", "property": "relaxed structure and formation energy", "method": {"name": "r²SCAN", "program": "dft", "known_error": "On alloys and other crystals with few anions or none in our tests, it missed measured formation enthalpies by 0.05 eV per atom and volumes by 1.5% on average. Its competing phases and elements may have used any of our builds. Put on one zero, their energies agreed within 0.13 meV per atom in nine of ten, but about one magnetic run in fifty ended in another state."}, "notes": ["A learned potential took the relaxation's first steps, and DFT finished it. No distortion of lower symmetry was looked for, except any that an order of spins or orbitals brings, so the crystal may be unstable against one.", "The values with spin–orbit coupling rest on a further run, with no atom moved. All the others leave it out.", "The hull is built from a list of measured and predicted phases of these elements, in the same method. Most of those were relaxed by a learned potential and then loosely by DFT, which in a few left the potential's cell as it was.", "In our tests the cohesive energies of 22 transition metals missed by 0.4 eV per atom on average, and a compound carries its elements' errors in proportion.", "The states at the Fermi level are averaged over about 0.1 eV.", "The formation energy is relative to hcp Hf and α-Ga."], "structure": {"cell": {"a": 3.893, "b": 10.055, "c": 3.773}, "sites": [["Hf", "4c", 0, 0.1432, 0.25], ["Ga", "4c", 0, 0.4183, 0.25]], "relaxed_in": "r²SCAN", "before_relaxation": {"source": "a calculated one from the Alexandria database", "space_group": "Cmcm", "cell": {"a": 3.897, "b": 10.123, "c": 3.808}, "sites": [["Hf", "4c", 0, 0.144, 0.25], ["Ga", "4c", 0, 0.4181, 0.25]]}}, "values": {"formation_energy_eV_per_atom": -0.604, "energy_above_hull_meV_per_atom": 0, "cohesive_energy_eV_per_atom": 5.2, "band_gap_eV": 0.0, "states_at_fermi_level_per_eV_per_atom": 0.45, "unenhanced_sommerfeld_coefficient_mJ_per_K2_per_mol_of_atoms": 1.07, "density_g_per_cm3": 11.16, "volume_Å3_per_atom": 18.46, "magnetic_order": "none", "formation_energy_with_spin_orbit_eV_per_atom": -0.603, "band_gap_with_spin_orbit_eV": 0.0, "states_at_fermi_level_with_spin_orbit_per_eV_per_atom": 0.46, "dimensions_of_bonding": 3, "is_polar": false, "nearest_neighbours_Å": {"Ga–Ga": 2.5, "Hf–Ga": 2.77}, "neighbours": {"Hf": "7 Ga (1 at 2.77, 4 at 2.78 and 2 at 2.98 Å) and 8 Hf (2 at 3.44, 4 at 3.46 and 2 at 3.77 Å)", "Ga": "2 Ga at 2.50 Å (98° apart) and 7 Hf (1 at 2.77, 4 at 2.78 and 2 at 2.98 Å)"}, "lowest_mixture_of_other_formulas": [{"formula": "Hf11Ga10", "space_group": "I4/mmm", "share_of_atoms": 0.808, "formation_energy_eV_per_atom": -0.565, "structure_is_from": "the Materials Project"}, {"formula": "Hf2Ga3", "space_group": "Fdd2", "share_of_atoms": 0.192, "formation_energy_eV_per_atom": -0.561, "structure_is_from": "the Materials Project"}], "energy_above_that_mixture_meV_per_atom": -40}, "measured": ["Measured on HfGa (Pbcm): volume 18.35 Å³/atom (diffraction)."], "notes_on_the_results": {"notes": ["Another structure of this formula, one built by analogy with a form of ZrGa, in space group I4_1/amd, lies 1 meV per atom below the crystal, which counts as a tie, and has nearly the same volume.", "Another structure of this formula, a measured one (COD 1522450) in space group Pbcm, lies 28 meV per atom above the crystal.", "The relaxed crystal is itself among the listed phases, one built by analogy with a form of HfAl.", "No lower state came from starting with parallel spins."]}, "run_times": {"relaxation_and_ground_state": ["The learned potential PET-MAD, first guess at the structure, which DFT may not use (4 atoms): 12 s on 4 vCPUs (AMD EPYC).", "r²SCAN single point, 4 runs (4 atoms): from 6 s (120 k-points, spin-polarised) to 11 s (480 k-points, spin-polarised, light settings) on 4 vCPUs (AMD EPYC), summing to 35 s.", "r²SCAN relaxation (4 atoms, 480 k-points, 6 steps): 16 s on 4 vCPUs (AMD EPYC).", "r²SCAN relaxation (4 atoms, 2,880 k-points, 6 steps): 18 s on 16 vCPUs (AMD EPYC).", "r²SCAN single point with band energies (4 atoms, 576 k-points, bands at 491 k-points): 19 s on 4 vCPUs (AMD EPYC).", "r²SCAN single point with density of states (4 atoms, 2,048 k-points): 27 s on 4 vCPUs (AMD EPYC).", "r²SCAN+SOC single point with density of states (4 atoms, 2,048 k-points): 25 s on 16 vCPUs (AMD EPYC).", "Together these used 19 vCPU-minutes."]}}